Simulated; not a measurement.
{"formula": "CsSnIBr2", "space_group": "P4/mmm", "property": "refractive index and optical absorption", "method": {"name": "r²SCAN with spin–orbit coupling, by independent particles, with the shift that would give HSE06's gap without the coupling, and without excitons, local fields or phonons", "program": "dft"}, "notes": ["Optical spectrum by independent particles, in the DFT code with r²SCAN and spin–orbit coupling, on the structure that r²SCAN+rVV10 relaxed, without excitons, local fields or phonons. Each transition is smeared by 0.1 eV, which limits how well an onset is placed.", "The remaining notes are on the crystal's structure and ground state.", "With spin–orbit coupling a gap in r²SCAN+rVV10 is usually too narrow, so it needn't be nearer the real one than the gap without."], "caution": "Some of these results are doubtful; see the notes after them.", "structure": {"cell": {"a": 5.778, "c": 6.171}, "sites": [["Cs", "1a", 0, 0, 0], ["Sn", "1d", 0.5, 0.5, 0.5], ["I", "1c", 0.5, 0.5, 0], ["Br", "2e", 0, 0.5, 0.5]], "relaxed_in": "r²SCAN+rVV10", "starting_structure": "a calculated one from the Alexandria database"}, "values": {"refractive_index_at_589_nm": null, "onset_of_direct_absorption_at_1_per_μm_eV": null}, "ground_state": {"method": "r²SCAN+rVV10", "program": "dft", "energy_above_hull_meV_per_atom": 20, "magnetic_order": "none"}, "notes_on_the_results": {"notes": ["Since the unshifted direct gap with the coupling is so narrow, none of the figures in these notes is given as a value.", "Every transition is moved up by 0.20 eV, which without the coupling would make the least direct gap 0.47 eV, as in HSE06. The coupling narrows r²SCAN's least direct gap by 0.23 eV, to 0.03 eV, which the shift makes 0.23 eV. It narrows r²SCAN's band gap by 0.23 eV, and the same change turns the 0.47 eV in HSE06 into 0.23 eV.", "Averaged over polarisations, absorption reaches 1 per μm (10⁴ cm⁻¹) at 0.23 eV, which is at the band gap of 0.23 eV, and 10 per μm at 0.29 eV. At 589 nm (2.10 eV) it is 21 per μm.", "All polarisations reach 1 per μm together, at 0.23 eV.", "Up to 7 eV, the mean ε₂, smoothed by 0.1 eV, has a peak of 5.5 at 2.4 eV.", "With the ions held, the mean permittivity is 23.30 in the static limit, for a long-wave index of 4.83 and a birefringence of 2.427. At 589 nm the mean refractive index is 2.61 (2.63 across c and 2.65 along c), with a birefringence of 0.021. That photon's energy lies above the direct gap, so the index there is the real part of a complex one, and can change fast with the wavelength. The mean index doesn't rise from 656 nm to 486, where it is 2.76 and 2.36, so it has no Abbe number.", "Sunlight (AM1.5G) offers 69.0 mA/cm² above the band gap of 0.23 eV, of which a film 500 nm thick on a mirror, with no reflection at its front, absorbs 67.4. With only the radiative loss of a perfect absorber with that gap, the film's efficiency would be 2.4%.", "Without the coupling, by the same functional and shift, absorption would reach 1 per μm at 0.55 eV, which is 0.08 eV above its band gap of 0.47 eV; the spread between polarisations would be 0.33 eV; at 589 nm the absorption would be 20 per μm and the index 2.77; the film's efficiency would be 12.3%.", "The shift exceeds the unshifted direct gap with the coupling, so the strength of the absorption near the edge is uncertain. With the coupling the unshifted direct gap is under 0.15 eV. In this sum one k-point at so narrow a gap stands for its whole cell of the mesh, or is missed, so the absorption near the edge and the permittivity can be out several times over.", "The remaining notes are on the crystal's structure and ground state.", "In r²SCAN+rVV10, a gap as narrow as this crystal's is often half the real one, or less."], "on_the_method": {"known_error": "Our tests don't cover a spectrum that fails its checks."}}, "run_times": {"this_property": ["r²SCAN single point, 2 runs (5 atoms): 7 s (192 k-points) and 8 s (48 k-points) on 4 vCPUs (Intel Xeon).", "r²SCAN single point with band energies, 3 runs (5 atoms, 108 k-points): from 8 s (bands at 3 k-points) to 11 s (bands at 89 k-points) on 4 vCPUs (Intel Xeon), summing to 28 s.", "HSE06 single point with band energies, 2 runs (5 atoms, 5×5×5 k-mesh): 13 s (bands at 2 k-points) and 19 s (bands at 5 k-points) on 16 vCPUs (Intel Xeon).", "r²SCAN+SOC single point with band energies (5 atoms, 5×5×5 k-mesh, with a search for the band edges over many further k-points): 17 s on 16 vCPUs (Intel Xeon).", "r²SCAN+SOC ground state and band symmetries (5 atoms, 144 k-points): 12 s on 16 vCPUs (AMD EPYC).", "r²SCAN+SOC single point with independent-particle optics (5 atoms, 216 k-points, 13,824-point k-mesh for the optics, 124 bands): 7.2 min on 16 vCPUs (Intel Xeon).", "r²SCAN single point with independent-particle optics (5 atoms, 216 k-points, 13,824-point k-mesh for the optics, 62 bands): 52 s on 16 vCPUs (Intel Xeon).", "r²SCAN single point with independent-particle optics (5 atoms, 150 k-points, 75-point k-mesh for the optics, 62 bands, k·p interpolation between the k-points): 30 s on 4 vCPUs (Intel Xeon).", "Together these used 2.5 vCPU-hours."]}}